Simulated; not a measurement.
{"formula": "HgAl2Te3S", "space_group": "P1", "property": "band gap", "method": {"name": "HSE06, without phonons or spin–orbit coupling, but for the values that name the coupling", "program": "dft", "known_error": "In our tests on 150 semiconductors to which it gave 1 to 4 eV, HSE06 missed the measured gap by 0.3 eV on average, and was up to about 1 eV too narrow in ionic ones."}, "notes": ["HSE06's band edges were sought on its k-mesh, at points where the ground state's bands lie at or near their edges, and where its own levels pointed to a narrower gap. So a place that symmetry doesn't fix is usually taken from those bands, and is only rough.", "The change that spin–orbit coupling makes to the gap is from HSE06 made self-consistent with it.", "In our tests on 16 gaps under 4 eV, HSE06 with the coupling was 0.2 eV narrower than measured on average, and it can be 1 eV narrower in an ionic crystal.", "Coordinates of k are in the reciprocal axes of the conventional cell."], "values": {"band_gap_eV": 2.02, "gap_type": "indirect", "valence_top_at": "near k = (0.03, −0.29, 0.4)", "conduction_bottom_at": "zone-boundary point k = (0.5, 0.5, −0.5)", "least_direct_gap_eV": 2.06, "least_direct_gap_at": "Γ", "band_gap_with_spin_orbit_eV": 1.84, "gap_type_with_spin_orbit": "direct, or nearly so", "least_direct_gap_with_spin_orbit_eV": 1.84}, "structure": {"cell": {"a": 6.039, "b": 6.073, "c": 7.051, "alpha": 115.14, "beta": 113.33, "gamma": 91.8}, "sites": [["Hg", "1a", 0, 0, 0], ["Al", "1a", 0.2733, 0.729, 0.4911], ["Al", "1a", 0.4974, 0.4956, 0.029], ["Te", "1a", 0.1283, 0.5827, 0.733], ["Te", "1a", 0.6193, 0.1491, 0.7327], ["Te", "1a", 0.8824, 0.8821, 0.2996], ["S", "1a", 0.3891, 0.4085, 0.2664]], "relaxed_in": "r²SCAN+rVV10", "starting_structure": "a calculated one from the Open Quantum Materials Database"}, "ground_state": {"method": "r²SCAN+rVV10", "program": "dft", "energy_above_hull_meV_per_atom": 52, "band_gap_eV": 1.58, "band_gap_with_spin_orbit_eV": 1.43, "magnetic_order": "none"}, "run_times": {"this_property": ["HSE06 single point with band energies, 2 runs (7 atoms): 15 s (3×3×3 k-mesh, bands at 3 k-points) and 58 s (4×4×4 k-mesh, bands at 4 k-points) on 16 vCPUs (Intel Xeon).", "HSE06+SOC single point with band energies (7 atoms, 3×3×3 k-mesh, bands at 3 k-points): 2.2 min on 16 vCPUs (Intel Xeon).", "Together these used 55 vCPU-minutes."]}}